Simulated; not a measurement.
{"formula": "Ag2WO4", "space_group": "Pnnm", "property": "refractive index and optical absorption", "method": {"name": "r²SCAN by independent particles, moved to HSE06's gap, without excitons, local fields, phonons or spin–orbit coupling", "program": "dft", "known_error": "In our tests on 54 crystals with direct gaps over 1.2 eV, it missed the refractive index measured below the gap by 3% on average, while Abbe numbers were about a quarter too high, and absorption near the edge was often only half the measured."}, "notes": ["If p, d or f levels of W form a band edge, spin–orbit coupling mixes them, which can brighten a weak or forbidden transition, though not one that parity forbids, and can shrink the spread between polarisations.", "The onsets share the error of HSE06's gap. In our tests on 25 oxides of early transition metals to which it gave 2 to 4 eV, HSE06 missed the measured gap, mostly an edge of absorption, by 0.4 eV on average, and was usually too wide.", "Coordinates of k are in the reciprocal axes of the conventional cell.", "The remaining notes are on the crystal's structure and ground state.", "r²SCAN puts Cu's and Ag's filled d levels too high, so such a compound's gap is typically 0.8 to 1.5 eV too narrow, and can close."], "caution": "Some of these results are doubtful; see the notes after them.", "structure": {"cell": {"a": 6.169, "b": 10.136, "c": 12.125}, "sites": [["Ag", "2a", 0, 0, 0], ["Ag", "2c", 0, 0.5, 0], ["Ag", "4e", 0, 0, 0.2818], ["Ag", "8h", 0.0117, 0.2456, 0.1491], ["W", "4f", 0, 0.5, 0.3558], ["W", "4g", 0.4858, 0.7262, 0], ["O", "4g", 0.2961, 0.3896, 0], ["O", "4g", 0.3391, 0.916, 0], ["O", "8h", 0.1655, 0.6535, 0.3896], ["O", "8h", 0.1823, 0.1748, 0.3867], ["O", "8h", 0.1857, 0.4228, 0.2637]], "relaxed_in": "r²SCAN", "starting_structure": "a calculated one from the Materials Project"}, "values": {"refractive_index_at_long_wavelengths": 2.28, "electronic_permittivity": 5.21, "refractive_index_at_589_nm": 2.38, "refractive_index_at_589_nm_by_polarisation": {"along a": 2.49, "along b": 2.32, "along c": 2.33}, "birefringence_at_long_wavelengths": 0.134, "birefringence_at_589_nm": 0.165, "abbe_number": 17, "onset_of_direct_absorption_at_1_per_μm_eV": 3.44, "onset_above_band_gap_eV": 0.54, "onset_of_direct_absorption_at_10_per_μm_eV": 4.09, "direct_absorption_at_589_nm_per_μm": 0, "efficiency_of_an_ideal_solar_cell_0.5_μm_thick_by_direct_absorption_percent": 2.3}, "ground_state": {"method": "r²SCAN", "program": "dft", "energy_above_hull_meV_per_atom": 0, "magnetic_order": "none"}, "notes_on_the_results": {"notes": ["Every transition is moved up by 1.04 eV, which makes the least direct gap 2.92 eV, as in HSE06. The band gap in HSE06 is 2.90 eV, and without phonons nothing is absorbed between the two.", "The transition across r²SCAN's least direct gap, at a point near k = (0, 0.39, 0), is forbidden or nearly so: its Kane energy 2|p|²/m is under 0.01 eV. The first transition at that point whose mean Kane energy is 1 eV or more lies 1.46 eV higher.", "Direct absorption that is under 1 per μm, but can still matter in a thick piece, begins at the least direct gap of 2.92 eV.", "Some polarisation reaches 1 per μm at 3.18 eV, and at 3.64 eV all of them do, a spread of 0.46 eV. By axis, it is first reached at 3.18 eV along a, 3.49 eV along b and 3.64 eV along c. In between, the strongest absorption falls back to 1.4 per μm, at 3.40 eV.", "Up to 10 eV, the mean ε₂, smoothed by 0.1 eV, has a peak of 6.8 at 6.0 eV.", "Sunlight (AM1.5G) offers 2.4 mA/cm² above the band gap of 2.90 eV, of which a film 500 nm thick on a mirror, with no reflection at its front, absorbs 1.0. With only the radiative loss of a perfect absorber with that gap, a film's efficiency would be 2.3%.", "Spin–orbit coupling, which is left out, narrows the least direct gap by 0.06 eV, and may move the onsets by as much.", "The remaining notes are on the crystal's structure and ground state.", "The crystal's relaxation began in space group Pnn2 with 56 atoms in the primitive cell, and ended within 0.03 Å of the higher symmetry of space group Pnnm."]}, "run_times": {"this_property": ["HSE06 single point with band energies (56 atoms, 8 k-points, bands at 6 k-points): 45 s on 32 vCPUs (AMD EPYC).", "r²SCAN single point with independent-particle optics, 2 runs (56 atoms, 24 k-points): 38 s (1 k-point for the optics, 118 empty bands) and 10 min (203 empty bands, k·p interpolation between the k-points) on 16 vCPUs (AMD EPYC).", "Together these used 3.3 vCPU-hours."]}}